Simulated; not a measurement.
{"formula": "Ba2EuNbO6", "space_group": "C2/c", "property": "effective masses", "method": {"name": "r²SCAN without spin–orbit coupling or phonons, as the bare bands' conductivity masses, averaged over each edge's carriers at 300 K", "program": "The DFT code and BoltzTraP2 26.3.1", "known_error": "We have no test on magnets or on bands as narrow as its electrons' and holes', whose masses depend strongly on the functional, and whose real carriers often hop as small polarons."}, "notes": ["A carrier's mass is the harmonic mean over directions.", "The distance to the next band is the least at one k-point, among the states within 0.1 eV of the edge.", "A density-of-states mass is that of one band with both spins which would hold as many carriers.", "Spin–orbit coupling on its heavy atoms can change the masses markedly.", "The moments are held in their order, which a real crystal may have lost at 300 K. Another order, even of nearly the same energy, can halve or double a heavy mass.", "The calculated cell is nearly 2 copies of a smaller one. That folds the bands, so the next band can be the same one, brought from another wavevector.", "The remaining notes are on the crystal's structure and ground state.", "The crystal's structure is within 0.1 Å of space group C2/m.", "r²SCAN puts Eu's filled 4f levels too high, which narrows the gap of a compound of divalent Eu or closes it, and its volume can be 5% too small. It also binds trivalent Eu too weakly, by about 0.6 eV for each Eu atom beyond its usual error, in our test against measurement.", "Beside the open 4f shell of trivalent Ce, Eu or Yb, the gap in r²SCAN usually opens at the 4f levels, and was 4 to 8 times too narrow in our tests on five oxides.", "r²SCAN can choose the wrong magnetic order, or give one to a crystal that really has none."], "caution": "Some of these results are doubtful; see the notes after them.", "values": {"electron_mass_mₑ": 9.1, "electron_masses_by_direction_mₑ": {"at 7° from [101]": 8.1, "along b": 8.8, "at 6° from [10−1]": 11}, "electron_density_of_states_mass_mₑ": 7.7, "effective_density_of_conduction_states_at_300_K_per_cm3": 5.4e+20, "distance_to_the_next_conduction_band_of_its_spin_eV": 0.0, "distance_to_the_conduction_bottom_of_the_other_spin_eV": 2.44, "hole_mass_mₑ": 3.8, "hole_masses_by_direction_mₑ": {"at 19° from a": 3.5, "along b": 4.0, "at 19° from the normal to the ab plane": 4.1}, "hole_density_of_states_mass_mₑ": 4.2, "effective_density_of_valence_states_at_300_K_per_cm3": 2.2e+20, "distance_to_the_next_valence_band_of_its_spin_eV": 0.0, "distance_to_the_valence_top_of_the_other_spin_eV": 0.72}, "structure": {"cell": {"a": 10.459, "b": 6, "c": 10.416, "beta": 108.93}, "sites": [["Ba", "8f", 0.1231, 0.2493, 0.6243], ["Eu", "4c", 0.25, 0.25, 0], ["Nb", "4e", 0, 0.249, 0.25], ["O", "8f", 0.1007, 0.0141, 0.3802], ["O", "8f", 0.1019, 0.484, 0.3788], ["O", "8f", 0.1428, 0.2468, 0.1606]], "relaxed_in": "r²SCAN", "starting_structure": "a calculated one from the Materials Project"}, "ground_state": {"method": "r²SCAN", "program": "dft", "energy_above_hull_meV_per_atom": 0, "magnetic_order": "ferromagnetic", "kind_of_order_is_decided_in_this_method": false}, "notes_on_the_results": {"notes": ["The gap of these bands, 0.61 eV, is well under HSE06's, 3.71, so their edges may be other states than the real ones, or have other shapes.", "The remaining notes are on the crystal's structure and ground state.", "The crystal's relaxation began in space group I4/m with 10 atoms in the primitive cell, and didn't keep that symmetry.", "Its Eu has a moment of about 6 μB, which marks it as trivalent, or nearly so. The real trivalent ion has no moment in its ground state, since its orbital moment, which is left out here, cancels its spin. r²SCAN also puts its one empty majority-spin 4f level at or just above the Fermi level, which closes any real gap or makes it far too narrow."]}, "run_times": {"this_property": ["r²SCAN single point with band energies, 5 runs (20 atoms, 108 k-points, spin-polarised): from 48 s (bands at 99 k-points) to 1.7 min (bands at 320 k-points) on 16 vCPUs (AMD EPYC), summing to 6.2 min.", "BoltzTraP2, band interpolation and Boltzmann transport (20 atoms, 7 bands, 622 irreducible k-points): 9 s on 4 vCPUs (AMD EPYC).", "Together these used 1.7 vCPU-hours."]}}